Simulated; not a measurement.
{"formula": "Pd2AgZn5", "space_group": "I4/mmm", "property": "relaxed structure and formation energy", "method": {"name": "r²SCAN", "program": "dft", "known_error": "On alloys and other crystals with few anions or none in our tests, it missed measured formation enthalpies by 0.05 eV per atom and volumes by 1.5% on average. Its competing phases and elements may have used any of our builds. Put on one zero, their energies agreed within 0.13 meV per atom in nine of ten, but about one magnetic run in fifty ended in another state."}, "notes": ["A learned potential took the relaxation's first steps, and DFT finished it. No distortion of lower symmetry was looked for, except any that an order of spins or orbitals brings, so the crystal may be unstable against one.", "The hull is built from a list of measured and predicted phases of these elements, in the same method. Most of those were relaxed by a learned potential and then loosely by DFT, which in a few left the potential's cell as it was.", "In our tests the cohesive energies of 22 transition metals missed by 0.4 eV per atom on average, and a compound carries its elements' errors in proportion.", "The states at the Fermi level are averaged over about 0.1 eV.", "A label such as Zn1 counts that element's sites, in the structure's order.", "The formation energy is relative to fcc Pd (ferromagnetic in r²SCAN, unlike the real metal; the moments lower that metal by about 10 meV per Pd atom), fcc Ag and hcp Zn.", "Our list of phases has no other structure of this formula, so none was compared."], "caution": "Some of these results are doubtful; see the notes after them.", "values": {"formation_energy_eV_per_atom": -0.296, "energy_above_hull_meV_per_atom": 60, "cohesive_energy_eV_per_atom": 2.6, "band_gap_eV": 0.0, "states_at_fermi_level_per_eV_per_atom": 0.27, "unenhanced_sommerfeld_coefficient_mJ_per_K2_per_mol_of_atoms": 0.64, "density_g_per_cm3": 9.32, "volume_Å3_per_atom": 14.42, "magnetic_order": "none", "dimensions_of_bonding": 3, "is_polar": false, "nearest_neighbours_Å": {"Pd–Zn": 2.6, "Ag–Zn": 2.69, "Zn–Zn": 2.69}, "neighbours": {"Pd": "9 Zn (4 at 2.60, 4 at 2.66 and 1 at 2.88 Å) and 1 Ag at 3.00 Å", "Ag": "12 Zn (8 at 2.69 and 4 at 3.13 Å) and 2 Pd at 3.00 Å", "Zn1": "8 Zn at 2.69 Å, 2 Pd at 2.88 Å and 4 Ag at 3.13 Å", "Zn2": "4 Pd (2 at 2.60 and 2 at 2.66 Å), 2 Ag at 2.69 Å and 8 Zn at 2.69 to 3.13 Å"}, "shortest_distances_of_other_pairs_Å": {"Pd–Pd": 3.13}, "lowest_mixture_of_other_formulas": [{"formula": "PdZn3", "space_group": "I4/mmm", "share_of_atoms": 0.75, "formation_energy_eV_per_atom": -0.376, "structure_is_from": "the Materials Project"}, {"formula": "PdZn", "space_group": "P4/mmm", "share_of_atoms": 0.125, "formation_energy_eV_per_atom": -0.596, "structure_is_from": "the Materials Project"}, {"formula": "Ag", "share_of_atoms": 0.125}], "energy_above_that_mixture_meV_per_atom": 60}, "structure": {"cell": {"a": 4.43, "c": 11.751}, "sites": [["Pd", "4e", 0, 0, 0.2549], ["Ag", "2a", 0, 0, 0], ["Zn", "2b", 0, 0, 0.5], ["Zn", "8g", 0, 0.5, 0.1298]], "relaxed_in": "r²SCAN", "before_relaxation": {"source": "a calculated one from the Alexandria database", "space_group": "I4/mmm", "cell": {"a": 4.478, "c": 11.987}, "sites": [["Pd", "4e", 0, 0, 0.255], ["Ag", "2a", 0, 0, 0], ["Zn", "2b", 0, 0, 0.5], ["Zn", "8g", 0, 0.5, 0.1305]]}}, "notes_on_the_results": {"notes": ["In a separate calculation of its elastic constants at 0 K, a strain lowered the structure's energy, so it came out mechanically unstable. These values are for it undistorted.", "No lower state came from starting with parallel spins."]}, "run_times": {"relaxation_and_ground_state": ["The learned potential PET-MAD, first guess at the structure, which DFT may not use (8 atoms): 14 s on 4 vCPUs (AMD EPYC).", "r²SCAN single point, 5 runs (8 atoms): from 7 s (256 k-points, light settings) to 14 s (864 k-points) on 4 vCPUs (AMD EPYC), summing to 48 s.", "r²SCAN relaxation (8 atoms, 400 k-points, 7 steps): 18 s on 4 vCPUs (AMD EPYC).", "r²SCAN single point with band energies (8 atoms, 400 k-points, bands at 184 k-points): 20 s on 4 vCPUs (AMD EPYC).", "Together these used 6.7 vCPU-minutes."]}}